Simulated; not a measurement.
{"formula": "CsPb2CeCl8", "space_group": "P2/m", "property": "magnetic ground state among collinear orders", "method": {"name": "r²SCAN+U (U = 1 eV on Ce)", "program": "dft", "known_error": "On oxides and halides of Ce and uranium we have tested it on only two measured magnets, which are too few to give its error."}, "notes": ["The moments are spins alone, and a site's is that within a sphere whose radius is about 0.4 of its atom's shortest bond.", "The values with spin–orbit coupling rest on a further run, with no atom moved and the spins started along c. All the others leave it out. A small change in Ce's spin doesn't show that the coupling matters little.", "The electrons with a U may settle in several states, and this is the lowest that a search found in this cell. The moment on Ce is the spin alone, without the orbital moment, which opposes the spin and is usually larger.", "In our tests on UO₂, CeO₂ and CeF₃, the gap in r²SCAN+U was about 1 to 3 eV too narrow (against the measured gaps in Chen and Kaltsoyannis, J. Phys. Chem. C 126, 11426, 2022; Lukens et al., Chemical Science, 2023; and Itoh et al., Journal of Luminescence, 2009).", "With spin–orbit coupling a gap in r²SCAN+U is usually too narrow, so it needn't be nearer the real one than the gap without."], "caution": "Some of these results are doubtful; see the notes after them.", "structure": {"cell": {"a": 6.723, "b": 9.222, "c": 6.792, "beta": 90.73}, "sites": [["Cs", "1a", 0, 0, 0], ["Pb", "2l", 0.5, 0.2475, 0.5], ["Ce", "1b", 0, 0.5, 0], ["Cl", "2m", 0.2651, 0, 0.5879], ["Cl", "2n", 0.2463, 0.5, 0.6665], ["Cl", "4o", 0.2538, 0.2917, 0.1525]], "relaxed_in": "r²SCAN+U (U = 1 eV on Ce)", "starting_structure": "a calculated one from the Alexandria database"}, "values": {"magnetic_order": "ferromagnetic", "kind_of_order_is_decided_in_this_method": false, "net_moment_μB_per_formula_unit": 1.0, "magnetisation_T": 0.028, "site_moments_μB": {"Ce": 0.99}, "with_spin_orbit": {"sizes_of_spin_moments_μB": {"Ce": 0.98}, "net_spin_moment_μB_per_formula_unit": 0.99}, "without_it_on_the_same_k_points": {"sizes_of_spin_moments_μB": {"Ce": 0.99}, "net_spin_moment_μB_per_formula_unit": 1.0}}, "ground_state": {"method": "r²SCAN+U", "program": "dft", "energy_above_hull_meV_per_atom": 81}, "notes_on_the_results": {"notes": ["The lowest orders that were compared lie within 1 meV per magnetic atom of each other, so in this method the crystal would order only below about 10 K, if at all, unless other pairs of spins couple more strongly.", "The magnetic order is undecided, since the lowest states are too close to rank with confidence. One of them has opposed spins and no net moment, and the values are for another.", "This is the lowest state found from nine collinear starts. With the full k-points, and relaxed only where that promised a gain, the best other state, in which the share of Ce–Ce pairs that are opposed is all at 6.72 Å, none at 6.79 Å and none at 9.22 Å, lies within 0.1 meV per Ce of it."]}}